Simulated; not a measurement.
{"formula": "ScCoAs", "space_group": "P2_1/m", "property": "relaxed structure and formation energy", "method": {"name": "r²SCAN", "program": "dft", "known_error": "On magnetic metals in our tests, it missed measured formation enthalpies by 0.08 eV per atom and volumes by 2% on average. Its competing phases and elements may have used any of our builds. Put on one zero, their energies agreed within 0.13 meV per atom in nine of ten, but about one magnetic run in fifty ended in another state."}, "notes": ["A learned potential took the relaxation's first steps, and DFT finished it. No distortion of lower symmetry was looked for, except any that an order of spins or orbitals brings, so the crystal may be unstable against one.", "The hull is built from a list of measured and predicted phases of these elements, in the same method. Most of those were relaxed by a learned potential and then loosely by DFT, which in a few left the potential's cell as it was.", "In our tests the cohesive energies of 22 transition metals missed by 0.4 eV per atom on average, and a compound carries its elements' errors in proportion.", "The states at the Fermi level are averaged over about 0.1 eV.", "A label such as Sc1 counts that element's sites, in the structure's order.", "The formation energy is relative to hcp Sc (ferromagnetic in r²SCAN, unlike the real metal; the moments lower that metal by about 40 meV per Sc atom), ferromagnetic fcc Co (lower in r²SCAN than its usual form) and black As (not its usual form).", "r²SCAN puts the magnetic metals Cr, Fe and Co too low in energy beside many of their compounds, so one that has been made can seem unstable, most of all where that element is among its competing phases. In our tests, the formation energies of CoSb, Co₂P, Zr₂Co, HfCo₂, FeGe, FeSi and Cr₃Si lay about 0.1 to 0.2 eV per atom above measured ones, but those of Pt's alloys with Cr or Fe (CrPt₃, FePt, FePt₃ and Fe₃Pt) lay about as far below.", "r²SCAN can give a metal moments that are too large, or that the real one lacks, and can choose the wrong order."], "structure": {"cell": {"a": 6.389, "b": 3.875, "c": 10.953, "beta": 90.07}, "sites": [["Sc", "2e", 0.0124, 0.25, 0.3008], ["Sc", "2e", 0.5102, 0.25, 0.3723], ["Sc", "2e", 0.6682, 0.25, 0.0755], ["Co", "2e", 0.0084, 0.25, 0.9132], ["Co", "2e", 0.1494, 0.25, 0.54], ["Co", "2e", 0.6522, 0.25, 0.7916], ["As", "2e", 0.2337, 0.25, 0.0934], ["As", "2e", 0.2743, 0.25, 0.7506], ["As", "2e", 0.7745, 0.25, 0.5741]], "relaxed_in": "r²SCAN", "before_relaxation": {"source": "a calculated one from the Alexandria database", "space_group": "P2_1/m", "cell": {"a": 6.416, "b": 3.86, "c": 11.024, "beta": 90.06}, "sites": [["Sc", "2e", 0.0119, 0.25, 0.2979], ["Sc", "2e", 0.516, 0.25, 0.3748], ["Sc", "2e", 0.6645, 0.25, 0.0748], ["Co", "2e", 0.0091, 0.25, 0.9122], ["Co", "2e", 0.1507, 0.25, 0.5401], ["Co", "2e", 0.6531, 0.25, 0.7925], ["As", "2e", 0.2295, 0.25, 0.091], ["As", "2e", 0.2763, 0.25, 0.7515], ["As", "2e", 0.775, 0.25, 0.5765]]}}, "values": {"formation_energy_eV_per_atom": -0.909, "energy_above_hull_meV_per_atom": 153, "cohesive_energy_eV_per_atom": 4.78, "band_gap_eV": 0.0, "states_at_fermi_level_per_eV_per_atom": 0.43, "unenhanced_sommerfeld_coefficient_mJ_per_K2_per_mol_of_atoms": 1.01, "density_g_per_cm3": 6.57, "volume_Å3_per_atom": 15.07, "magnetic_order": "ferromagnetic", "kind_of_order_is_decided_in_this_method": true, "net_moment_μB_per_formula_unit": 0.87, "dimensions_of_bonding": 3, "is_polar": false, "nearest_neighbours_Å": {"Co–As": 2.36, "Sc–As": 2.68}, "neighbours": {"Sc1": "5 As (1 at 2.68, 2 at 2.72 and 2 at 2.73 Å), 7 Co at 2.76 to 3.06 Å and 3 Sc (1 at 3.27 and 2 at 3.30 Å) [1 more As at 3.36 Å]", "Sc2": "5 As (2 at 2.72, 2 at 2.73 and 1 at 2.78 Å), 5 Co (2 at 2.84, 1 at 2.95 and 2 at 3.07 Å) and 5 Sc at 3.27 to 3.41 Å [1 more As at 3.53 Å]", "Sc3": "5 As (2 at 2.74, 2 at 2.75 and 1 at 2.78 Å), 6 Co at 2.81 to 3.17 Å and 4 Sc (1 at 3.30, 2 at 3.33 and 1 at 3.40 Å) [1 more As at 3.62 Å]", "Co1": "4 As (1 at 2.44, 1 at 2.46 and 2 at 2.48 Å), 3 Co (1 at 2.64 and 2 at 2.72 Å) and 5 Sc (1 at 2.81, 2 at 2.84 and 2 at 3.04 Å) [CoAs₄ tetrahedron, angles 100 to 114°]", "Co2": "4 As (2 at 2.36, 1 at 2.42 and 1 at 2.44 Å), 6 Sc at 2.76 to 3.07 Å and 2 Co at 2.86 Å [CoAs₄ tetrahedron, angles 100 to 116°]", "Co3": "4 As (2 at 2.42, 1 at 2.46 and 1 at 2.51 Å), 1 Co at 2.64 Å and 7 Sc at 2.84 to 3.17 Å [CoAs₄ tetrahedron, angles 98 to 114°]", "As1": "5 Co (2 at 2.42, 1 at 2.44 and 2 at 2.48 Å) and 4 Sc (1 at 2.68, 2 at 2.75 and 1 at 2.78 Å)", "As2": "3 Co (1 at 2.44 and 2 at 2.46 Å) and 6 Sc (2 at 2.72, 2 at 2.73 and 2 at 2.74 Å)", "As3": "4 Co (2 at 2.36, 1 at 2.42 and 1 at 2.51 Å) and 5 Sc (2 at 2.72, 2 at 2.73 and 1 at 2.78 Å)"}, "lowest_mixture_of_other_formulas": [{"formula": "ScAs", "space_group": "Fm-3m", "share_of_atoms": 0.667, "formation_energy_eV_per_atom": -1.593, "structure_is_from": "the Materials Project"}, {"formula": "Co", "share_of_atoms": 0.333}], "energy_above_that_mixture_meV_per_atom": 153}, "notes_on_the_results": {"notes": ["Through its 5 As, Sc1 shares edges with 5 Sc and 7 Co, and corners with 11 Sc (Sc–As–Sc 126 to 138°) and 5 Co. Through its 5 As, Sc2 shares edges with 7 Sc and 5 Co, and corners with 8 Sc (Sc–As–Sc 134 to 141°) and 8 Co. Through its 5 As, Sc3 shares edges with 6 Sc and 6 Co, and corners with 7 Sc (Sc–As–Sc 126 to 141°) and 9 Co. Through its 4 As, Co1 shares edges with 5 Sc and 3 Co, and corners with 8 Sc and 8 Co (Co–As–Co 103 to 146°). Through its 4 As, Co2 shares edges with 6 Sc and 2 Co, and corners with 9 Sc and 7 Co (Co–As–Co 111 to 125°). Through its 4 As, Co3 shares edges with 7 Sc and 1 Co, and corners with 5 Sc and 11 Co (Co–As–Co 106 to 146°).", "Another structure of this formula, one built by analogy with a form of ScCoP, in space group Pnma, lies 20 meV per atom below the crystal. That structure has a formation energy of −0.929 eV per atom and 15.1 Å³ per atom, and is listed with 12 atoms in its primitive cell. On its own mesh of k-points, that structure's gap is zero in r²SCAN (a full calculation may find another magnetic order, and a gap that differs by about 1 eV)."]}, "run_times": {"relaxation_and_ground_state": ["The learned potential PET-OMat, first guess at the structure, which DFT may not use (18 atoms): 11 s on 4 vCPUs (AMD EPYC).", "r²SCAN single point (18 atoms, 36 k-points, spin-polarised): 35 s on 4 vCPUs (Intel Xeon).", "r²SCAN single point, 41 runs: from 8 s (18 atoms, 120 k-points, spin-polarised, light settings) to 3.4 min (18 atoms, 336 k-points, spin-polarised) on 16 vCPUs, summing to 40 min.", "r²SCAN relaxation, 4 runs (spin-polarised): from 23 s (18 atoms, 144 k-points, 5 steps) to 4.7 min (36 atoms, 75 k-points, 9 steps) on 16 vCPUs, summing to 7.5 min.", "r²SCAN single point (36 atoms, 60 k-points, spin-polarised, light settings): 3.2 min on 16 vCPUs (Intel Xeon).", "r²SCAN single point (36 atoms, 60 k-points, spin-polarised, light settings): 15 min on 32 vCPUs (Intel Xeon).", "r²SCAN single point, with its SCF unconverged (36 atoms, 60 k-points, spin-polarised, light settings): 8.1 min on 16 vCPUs (Intel Xeon).", "r²SCAN single point with band energies (18 atoms, 336 k-points, bands at 244 k-points, spin-polarised): 1.9 min on 16 vCPUs (Intel Xeon).", "Together these used 24 vCPU-hours."]}}